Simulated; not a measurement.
{"step": "Sc(acac)3* → Sc(CH3C(O)CHC(CH2)O)(acac)2* + H*", "covered_by": "acac*, 3 in the cell, or 1.5 a nm²", "abbreviations": {"acac": "acetylacetonate, C5H7O2"}, "face": "Al₃Sc(111)", "about": "Part of a network of reactions for the thermal atomic layer deposition of Al3Sc on itself. The slab was cut from the crystal at rev-vdW-DF2's lattice (a = 4.094 Å), and is 7.3 Å thick, with its lowest 50% of atoms held and Al and Sc outermost. In rev-vdW-DF2 it had the lowest surface energy of 9 endings of 5 low-index faces that aren't polar, each in its smallest cell, at chemical potentials midway between those of the film's equilibria with its two neighbouring solids. In rev-vdW-DF2's tests of this slab with Cl, CO and an adatom, a finer k-mesh than the energies' moved an energy of adsorption by up to 0.03 eV (2.3%), a wider cell (where the site was the same) by 0.04 eV (2.8%), and more held layers by 0.11 eV (7.6%), where the percentages are of those energies' mean size.", "method": "Plane-wave PAW DFT in our DFT code. rev-vdW-DF2 made the structures and vibrations, from starts that learned potentials proposed, and r²SCAN+rVV10, optB88-vdW and RPBE are single points on those structures. optB88-vdW is close kin to rev-vdW-DF2, so their agreement shows little. RPBE has no dispersion, so it binds large fragments too weakly, to the slab and to each other. A star marks what is adsorbed. Energies are electronic, with no zero-point energy unless they say so. PET-MAD ran with D3 dispersion. The slab is Al84Sc28, with its lowest 56 atoms held, in a cell of 2.03 nm² by 27.5 Å, with a dipole correction. Its k-mesh is 2×2 shifted for structures and 2×2 shifted for energies, which are extrapolated from a Gaussian smearing of 0.2 eV. Each energy had a search for lower electronic states. rev-vdW-DF2's also tested for a magnet, and the other methods have spin only where it found one. In a bond or a structure the slab's atoms are marked (s) and the layer's (l), and z is from the slab's highest atom under the layer alone. Atoms count as bonded within 1.22 times the sum of their covalent radii plus 0.1 Å, and hollows of different stacking aren't told apart. Wavenumbers are with the slab held still, so by the reduced mass the stretch of a bond to one of its atoms is too low, by up to about half where that atom is much the lighter. The layer is held still too, so the stretch of a heavy atom's bond to one of its light atoms can be several times too low. The layer's copies are spectators, and whatever the equation names is added to them. Every structure has that same count, which stay whole on the slab but are arranged anew, and its energy is taken against the layer alone, as its own search arranged it, which needn't be the lowest way. What is added can squeeze the spectators into the rest of a small cell, which can cost more than on a wide face at this coverage. Only a metal atom that is added, bare or in a complex, may bond to spectators, and not if one of its ligands is their like. Any other bond to one counts as another species, and so as another step. Whether such a layer would form, or last at a process's temperature, isn't tested here. Each reactant and product is at its lowest found, in a cell of its own with the whole layer. But Sc(acac)3* was sought by landing the free molecule, so a lower form may lie behind a barrier. A path may pass through such a form, and the values still count from the given one.", "the_layer_alone_in_rev-vdW-DF2": {"copies_by_their_bonds": {"C to 1 Al; O to 1 Al and 1 Sc (×2)": 2, "C to 1 Al; O to 1 Al and 1 Sc; O to 2 Al and 1 Sc": 1}}, "search": "The learned potential PET-MAD began 18 scans and 40 guesses with the bonds half made, tried tops in 64 further arrangements of the spectators, and refined the lowest. DFT tried 3 of its lowest paths, and a lower one may exist. Moves between sites, of the spectators too, are taken to be faster than the step.", "known_errors": ["Against 15 barriers of small molecules on Ru, Rh, Ir and NiAl, derived from measurements (three are those of functionals that match molecular beams, one of them RPBE), the mean absolute error was 0.41 eV (46% of the mean size) in rev-vdW-DF2, 0.50 (55%) in r²SCAN+rVV10, 0.35 (39%) in optB88-vdW and 0.16 (18%) in RPBE. On average rev-vdW-DF2 put the 7 from the gas 0.56 eV (77%) too low, the 5 splittings on the surface 0.29 eV (31%) too low and the 3 recombinations 0.28 eV (22%) too high. In rev-vdW-DF2, 29 differences between them of over 0.2 eV (0.87 on average) were 58% off, and 86% had the right sign. So rev-vdW-DF2 missed our pass mark (0.2 eV and 25%, with differences under 50% off and 85% right in sign). RPBE met it. Trends between faces are barely tested. No measured case had a halogen, a precursor or a large ligand, or was on Mo or a silicide.", "In all 26 whole reactions that were checked against tabulated enthalpies (of metal halides, carbonyls and RuO₄), all four methods put the way from the gaseous precursor to the film too far uphill, by a mean 1.6 to 1.9 eV a molecule (47% to 57% of the mean size). Their spread doesn't show this error, and how it's shared among the steps is unknown.", "That check is of clean faces. Among spectators only two values were checked, water's binding among O on Ru and CO's barrier to burning among O on Rh (with 0.44 of a layer, against the measured 0.5), and the mean absolute error was 0.18 eV (20% of the mean size) in rev-vdW-DF2, 0.33 (37%) in r²SCAN+rVV10, 0.18 (21%) in optB88-vdW and 0.27 (30%) in RPBE. These are too few for a pass.", "A lower arrangement may exist. A fragment that is no step's reactant has seldom had such a start.", "Of 161 random states and tops on covered faces, a search twice as long from another seed found one lower by over 0.1 eV for 29 (18%), by 1.12 eV at most, and only a higher one for 25. It found one for 1 of the 2 that had none.", "In 14 random cases with no spin in the narrower cells, VASP's r²SCAN+rVV10 gave the saddles' heights over their two ends within 0.008 eV of this program's on average (1.0% of their mean size), and 0.04 eV at worst."], "outcome": "The top is a saddle that was converged on DFT's forces, with a negative curvature along its mode. DFT relaxations from its two sides gave the structures before and after it. Those could stop at 0.05 eV/Å, so either may be a shelf and no true minimum.", "top_above_the_reactants_eV": {"covered": {"rev-vdW-DF2": 1.06, "r²SCAN+rVV10": 1.2, "optB88-vdW": 1.04, "RPBE": 1.19, "range": "0.16 eV, 14% of their mean size (0.16 eV without RPBE)"}, "clean": {"rev-vdW-DF2": 0.7, "r²SCAN+rVV10": 0.69, "optB88-vdW": 0.7, "RPBE": 1.12}}, "top_above_the_free_molecule_eV": {"covered": {"rev-vdW-DF2": -1.37, "r²SCAN+rVV10": -1.3, "optB88-vdW": -1.71, "RPBE": 2.87, "range": "4.58 eV, 253% of their mean size (0.41 eV without RPBE)", "signs": "differ, but only by RPBE's"}, "clean": {"rev-vdW-DF2": -2.22, "r²SCAN+rVV10": -2.42, "optB88-vdW": -2.44, "RPBE": 1.84}}, "rise_of_the_top_from_the_clean_face_eV": {"rev-vdW-DF2": 0.85, "r²SCAN+rVV10": 1.11, "optB88-vdW": 0.73, "RPBE": 1.03, "range": "0.38 eV, 41% of their mean size (0.38 eV without RPBE)", "signs": "agree"}, "entrance": "PET-MAD pressed the molecule through the layer onto the slab and lifted it off in several ways, and DFT relaxed only the highest point of the lowest one or two, with the height of its centre held and springs that keep its bonds from stretching far, which can raise it. A point whose layer then moved by over 0.8 Å is passed over, so the easiest way in may be lower. It lay 5.4 Å from the slab, and at -0.19 eV against the free molecule in rev-vdW-DF2. So no clear barrier over the gas was seen, but the potential may hide one further in. The layer moved by up to 0.3 Å in that relaxation, so a point further in may lie higher.", "rates": {"about": "By transition-state theory, at kT/h over the highest in free energy of the top and the two sides, with no tunnelling, diffusion or count of equivalent paths. Where two fragments meet, a constant is per site, and is to be multiplied by both coverages. The adsorbate's atoms vibrate harmonically on a rigid slab, with imaginary modes and those under 50 cm⁻¹ raised to that, which understates the entropy of what is loosely bound. They leave out the layer's own vibrations and the entropy of its arrangements. The products apart have no energy here, so no rise to them is counted.", "°C": [200, 300, 400], "forward": {"rev-vdW-DF2_zero_point_change_to_the_top_eV": -0.19, "rev-vdW-DF2_prefactor_over_the_top_at_300_°C_per_s": "3.9e+12", "log10_rate_constant_per_s": {"rev-vdW-DF2": [3.3, 4.9, 6.1], "r²SCAN+rVV10": [1.7, 3.7, 5.1], "optB88-vdW": [3.5, 5.1, 6.3], "RPBE": [1.8, 3.8, 5.1], "range": [1.8, 1.4, 1.2], "range_without_RPBE": [1.8, 1.4, 1.2]}}, "from_the_gas": {"about": "Of an ideal gas that is trapped at every collision, and then either leaves or takes this step, on 15 sites a nm². It assumes a free way to where the path begins, which may be a ready hole in the layer, so the real chance may be orders of magnitude lower.", "collisions_per_site_and_s_at_10_Pa": [4400.0, 4000.0, 3700.0], "log10_chance_per_collision_if_the_way_in_is_free": {"rev-vdW-DF2": [0.0, 0.0, 0.0], "r²SCAN+rVV10": [0.0, 0.0, 0.0], "optB88-vdW": [0.0, 0.0, 0.0], "RPBE": [-38.9, -33.9, -30.3], "range": [38.9, 33.9, 30.3], "range_without_RPBE": [0.0, 0.0, 0.0]}}}, "in_rev-vdW-DF2": {"apart": {"Sc(acac)3*": "Sc to 3 Al; C to 1 Sc (×3); O to 1 Al (×2); C to 1 Al; O to 1 Al and 1 Sc; O to 1 Sc"}, "along_the_path": {"before": {"eV_against_the_top_on_the_structures_mesh": -0.56, "parting_C25–H28_Å": 1.12, "bonded": "Sc to 2 Al and 1 Sc; C to 1 Al (×2); O to 1 Al and 1 Sc (×2); C to 1 Sc; H to 1 Sc; C to 1 Al and 1 Sc; O to 1 Al (×2)"}, "top": {"eV_against_the_top_on_the_structures_mesh": 0.0, "parting_C25–H28_Å": 1.61, "bonded": "Sc to 2 Al and 1 Sc; C to 1 Al (×3); O to 1 Al and 1 Sc (×2); O to 1 Al (×2); C to 1 Sc (×2); H to 1 Al and 1 Sc"}, "after": {"eV_against_the_top_on_the_structures_mesh": -0.49, "parting_C25–H28_Å": 2.55, "bonded": "Sc to 2 Al and 1 Sc; C to 1 Al (×2); O to 1 Al and 1 Sc (×2); C to 1 Sc (×3); H to 1 Sc; C to 2 Al and 1 Sc; O to 1 Al (×2); H to 2 Al and 1 Sc"}}, "at_the_top": {"bonds_to_the_slab_Å": {"Sc1–Sc(s)": [3.16], "Sc1–Al(s)": [3.27, 3.29], "C6–Al(s)": [2.18], "O7–Al(s)": [2.07], "O7–Sc(s)": [2.19], "O15–Al(s)": [2.16], "O15–Sc(s)": [2.25], "C20–Al(s)": [2.35], "O21–Al(s)": [1.93], "C22–Al(s)": [2.34], "C24–Sc(s)": [2.67], "C25–Sc(s)": [2.56], "H28–Sc(s)": [1.92], "H28–Al(s)": [1.95], "O29–Al(s)": [1.93]}, "own_bonds_Å": {"C2–C6": 1.53, "Sc1–O7": 2.28, "C6–O7": 1.5, "C6–C8": 1.49, "Sc1–C10": 2.73, "C8–C10": 1.36, "C10–C11": 1.49, "Sc1–O15": 2.25, "C10–O15": 1.39, "C16–C20": 1.51, "Sc1–O21": 2.1, "C20–O21": 1.41, "C20–C22": 1.44, "C22–C24": 1.42, "C24–C25": 1.43, "Sc1–O29": 2.12, "C24–O29": 1.38, "C30–C34": 1.51, "Sc1–O35": 2.1, "C34–O35": 1.28, "C34–C36": 1.4, "C36–C38": 1.4, "C38–C39": 1.51, "Sc1–O43": 2.09, "C38–O43": 1.28}, "bader_charge_e": -3.89, "bader_charges_e": {"Sc1": 1.99, "C2": 0.04, "C6": -0.13, "O7": -1.28, "C8": -0.08, "C10": 0.39, "C11": 0.02, "O15": -1.32, "C16": 0.01, "C20": 0.14, "O21": -1.31, "C22": -0.26, "C24": 0.41, "C25": -0.14, "O29": -1.33, "C30": 0.01, "C34": 0.78, "O35": -1.18, "C36": -0.07, "C38": 0.77, "C39": 0.01, "O43": -1.18}, "work_function_eV": {"the_layer_alone": 3.66, "with_it": 2.76}, "wavenumbers_cm-1": "960i 35 40 44 83 88 96 97 99 107 120 133 143 157 163 169 171 192 195 202 216 220 237 244 248 251 258 262 270 284 291 305 306 310 336 356 366 375 389 395 409 423 436 464 472 479 488 529 542 555 558 643 649 651 664 685 756 771 809 811 817 857 876 910 925 936 944 980 986 1001 1002 1009 1011 1013 1014 1016 1042 1046 1081 1128 1153 1174 1197 1260 1266 1271 1283 1335 1342 1344 1349 1354 1364 1383 1392 1397 1404 1418 1419 1425 1425 1433 1441 1449 1479 1489 1516 1542 1598 2762 2894 2903 2922 2943 2945 2971 2992 2999 3001 3009 3015 3019 3026 3046 3047 3051 3069 3094 3114", "to_the_nearest_spectators_Å": ["H4–H(l) 2.23", "H5–H(l) 2.45", "C2–O(l) 2.99"], "structure_Å": "Sc1 0.00 0.00 2.37; C2 2.52 -2.97 2.69; H3 1.85 -2.76 3.54; H4 2.18 -3.89 2.21; H5 3.54 -3.15 3.07; C6 2.52 -1.78 1.73; O7 1.11 -1.63 1.23; C8 2.95 -0.57 2.47; H9 3.68 -0.76 3.27; C10 2.62 0.73 2.27; C11 3.15 1.89 3.05; H12 2.32 2.50 3.44; H13 3.76 2.54 2.40; H14 3.78 1.55 3.89; O15 1.68 1.07 1.31; C16 -3.99 -1.36 2.37; H17 -4.08 -2.35 1.87; H18 -5.00 -0.95 2.52; H19 -3.55 -1.61 3.36; C20 -3.08 -0.39 1.66; O21 -1.75 -0.86 1.60; C22 -3.29 1.02 1.90; H23 -4.28 1.31 2.26; C24 -2.30 2.04 1.88; C25 -2.53 3.40 2.22; H26 -3.50 3.64 2.65; H27 -1.68 3.89 2.70; H28 -2.35 4.53 1.08; O29 -1.00 1.68 1.56; C30 0.32 2.47 6.05; H31 1.27 2.95 5.77; H32 0.30 2.30 7.13; H33 -0.48 3.16 5.77; C34 0.17 1.19 5.26; O35 0.14 1.33 3.99; C36 0.07 -0.04 5.92; H37 0.10 -0.06 7.01; C38 -0.11 -1.25 5.24; C39 -0.24 -2.55 6.00; H40 -0.17 -2.41 7.08; H41 0.55 -3.24 5.67; H42 -1.20 -3.03 5.75; O43 -0.19 -1.34 3.96; Sc(s) 1.37 -0.28 -0.47; Al(s) -0.78 1.64 -0.35; Al(s) -1.50 -1.25 -0.28; Al(s) 3.65 -2.04 -0.12; Al(s) 0.63 -3.05 -0.21; Al(s) 1.86 2.56 -0.25; Al(s) -3.75 0.61 -0.36; Sc(s) -3.06 3.39 -0.29; Al(s) -2.40 6.09 -0.08; H(l) -0.02 -4.27 2.31; H(l) 5.83 -2.45 2.58; O(l) 4.22 -4.76 1.00"}}, "notes": ["The two faces' tops are bound in unlike ways, so their difference includes a change of path.", "In RPBE the reactant lies above the free molecule at this structure, so barriers and rates from that state mean little there."], "run_times": ["a search for a fragment's layers with the learned potential PET-MAD (252 atoms): 11,792 s on 16 vCPUs (AMD EPYC).", "anneals by molecular dynamics, and relaxations with a learned potential, and not DFT (154 atoms): 126 s on one shared H100.", "relaxations with a learned potential, and not DFT (154 atoms): 3 s on one shared H100.", "rev-vdW-DF2 relaxation of a slab in our DFT code, 5 runs (154 atoms): 178 to 1,349 s each on 16 vCPUs (AMD EPYC, Intel Xeon).", "rev-vdW-DF2 single point on a slab in our DFT code, with a search for lower electronic states, 3 runs (154 to 197 atoms): 129 to 570 s each on 16 vCPUs (AMD EPYC, Intel Xeon).", "a search for a fragment's poses with the learned potential PET-MAD (155 atoms): 2,924 s on 16 vCPUs (AMD EPYC).", "a search for a step's saddles with the learned potential PET-MAD, 2 runs (155 to 197 atoms): 1,093 to 1,850 s each on 16 vCPUs (Intel Xeon).", "a search for a fragment's poses among spectators with the learned potential PET-MAD (197 atoms): 3,237 s on 16 vCPUs (AMD EPYC).", "rev-vdW-DF2 search for a saddle and its ends in our DFT code, with the learned potential PET-MAD choosing the steps (197 atoms): 2,093 s on 16 vCPUs (AMD EPYC).", "r²SCAN+rVV10 single point on a slab in our DFT code, with a search for lower electronic states, 2 runs (154 to 197 atoms): 214 to 339 s each on 16 vCPUs (AMD EPYC, Intel Xeon).", "optB88-vdW single point on a slab in our DFT code, with a search for lower electronic states, 2 runs (154 to 197 atoms): 79 to 109 s each on 16 vCPUs (AMD EPYC, Intel Xeon).", "RPBE single point on a slab in our DFT code, with a search for lower electronic states, 2 runs (154 to 197 atoms): 36 to 54 s each on 16 vCPUs (AMD EPYC).", "rev-vdW-DF2 force constants of an adsorbate by finite differences in our DFT code, 8 runs (197 atoms): 773 to 3,686 s each on 16 vCPUs (AMD EPYC, Intel Xeon)."]}